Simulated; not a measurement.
{"formula": "GdTbCu2O4", "space_group": "P-3m1", "property": "band gap", "method": {"name": "HSE06, without phonons or spin–orbit coupling", "program": "our DFT code", "known_error": "In our tests on 80 compounds of Cu or Ag, HSE06 missed the measured gap by 0.35 eV on average, and was usually too narrow."}, "notes": ["Whether the gap is direct is judged in the zone of the magnetic cell, which is 4 times as large as the crystal's primitive cell and folds its bands.", "Real 4f levels can lie within the gap, and absorb light below it.", "HSE06 with spin–orbit coupling isn't set up here for magnets.", "The remaining notes are on the crystal's structure and ground state.", "Tb is calculated as trivalent, with its 4f electrons held in the core, so their moment and levels are left out. Its PAW file is pslibrary's, regenerated with an added f projector that was set by agreement with VASP.", "r²SCAN can choose the wrong magnetic order, or give one to a crystal that really has none."], "structure": {"cell": {"a": 3.586, "c": 11.331}, "sites": [["Gd", "1a", 0, 0, 0], ["Tb", "1b", 0, 0, 0.5], ["Cu", "2d", "1/3", "2/3", 0.2512], ["O", "2d", "1/3", "2/3", 0.092], ["O", "2d", "1/3", "2/3", 0.4105]], "relaxed_in": "r²SCAN", "starting_structure": "a calculated one from the Open Quantum Materials Database"}, "values": {"band_gap_eV": 3.92, "gap_type": "indirect", "least_direct_gap_eV": 4.01, "band_gap_with_spin_orbit_eV": null}, "ground_state": {"method": "r²SCAN", "program": "our DFT code", "energy_above_hull_meV_per_atom": 23, "band_gap_eV": 2.94, "magnetic_order_without_the_4f_moments_of_Tb": "antiferromagnetic"}, "notes_on_the_results": {"notes": ["The remaining notes are on the crystal's structure and ground state.", "r²SCAN binds monovalent Cu in oxides too weakly against divalent Cu and the metal, by about 0.1 eV for each Cu atom in our test against measurement. So it makes Cu₂O unstable against CuO and Cu, though the real one is stable. Tb's filled 4f level can really lie above the anions' bands, and narrow the gap greatly. Tb₂O₃'s measured optical gap is 3.8 eV (quoted by Gillen et al., arXiv:1208.0503), while in our test HSE06 gave 5.1 with Tb's 4f shell frozen."]}, "run_times": {"this_property": ["Our DFT code, HSE06 single point with band energies (32 atoms, 18 k-points, bands at 7 k-points, spin-polarised): 15 min on 32 vCPUs (Intel Xeon)."]}}